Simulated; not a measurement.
{"formula": "NaCuNpSe3", "space_group": "Cmcm", "property": "Mössbauer parameters", "of": {"nucleus": "237Np"}, "method": {"name": "r²SCAN", "program": "dft", "known_error": "In our tests its isomer shifts missed 6 measured ones by 6 mm/s on average, of a range of 92."}, "notes": ["The parameters are for atoms at rest. They are calculated with harder PAW data than usual. Velocities are for the γ ray of 59.54 keV. The coupling is eQVzz, for the ground level's tabulated quadrupole moment Q of +3886 mb (Stone, IAEA, INDC(NDS)-0833, 2021).", "The isomer shift is against NpAl₂, from the density at the nucleus by a straight line that is fitted to the measured shifts of 6 sites. So few sites, of which only one is in a metal, make the known error itself unsure. The one of Np(VI) was missed by 16 mm/s when it was left out of the fit. We haven't compared this nucleus's calculated couplings with measured ones.", "Spin–orbit coupling is left out, which can move the gradients at and beside Np. In our tests it moved some heavy elements' by next to nothing, and Bi's in Bi₂Se₃ by over half.", "The gradients are those of the magnetic state, whose order, uneven filling of the orbitals or slight distortion can give a site a gradient or an asymmetry that the structure's symmetry forbids.", "The remaining notes are on the crystal's structure and ground state.", "A partly filled 5f shell has several states in r²SCAN, and a calculation can end in one that is up to 0.1 eV per atom above the lowest, with another gap and another ranking of the magnetic orders.", "The ground state's moments on neptunium are the spins alone, without the orbital moments that spin–orbit coupling brings. The real moments on neptunium, and their order, may be quite different, or they may vanish.", "r²SCAN puts the filled 5f levels of neptunium too high and the empty ones too low, so the real gap may be much wider than r²SCAN's.", "With spin–orbit coupling a gap in r²SCAN is usually too narrow, so it needn't be nearer the real one than the gap without.", "r²SCAN can choose the wrong magnetic order, or give one to a crystal that really has none."], "caution": "The crystal's structure or ground state is in some doubt; see the notes after the results.", "values": {"sites": {"Np": {"isomer_shift_mm_per_s": 4, "quadrupole_coupling_mm_per_s": null}}}, "structure": {"cell": {"a": 4.065, "b": 13.426, "c": 10.684}, "sites": [["Na", "4c", 0, 0.2467, 0.25], ["Cu", "4c", 0, 0.5266, 0.25], ["Np", "4a", 0, 0, 0], ["Se", "4c", 0, 0.9211, 0.25], ["Se", "8f", 0, 0.3646, 0.5709]], "relaxed_in": "r²SCAN", "starting_structure": "a calculated one from the Alexandria database"}, "ground_state": {"method": "r²SCAN", "program": "dft", "energy_above_hull_meV_per_atom": 0, "magnetic_order": "antiferromagnetic"}, "notes_on_the_results": {"notes": ["At Np the calculation gives a quadrupole coupling eQVzz of +25.33 mm/s, from Vzz = +12.9 at 74° to its shortest bond (to Se) and η = 0.64, with Vzz in 10²¹ V/m².", "No quadrupole coupling is given as a value, since the f shell may be partly filled, and this calculation can't be relied on for which of its orbitals are filled.", "No hyperfine field is given, since at Np it usually comes mostly from the 5f electrons' orbital moment, which needs spin–orbit coupling.", "The remaining notes are on the crystal's structure and ground state.", "The ground state's band edges weren't searched for again with spin–orbit coupling, so its gap with that may be too wide."]}, "run_times": {"this_property": ["r²SCAN single point with electric field gradients (24 atoms, 72 k-points, spin-polarised, 800 eV cutoff): 2.0 min on 16 vCPUs (AMD EPYC)."]}}